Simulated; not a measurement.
{"formula": "C2H12GaN2O11P3", "space_group": "Cc", "property": "Bader charges", "method": {"name": "r²SCAN+rVV10, with Bader's analysis of the density", "program": "our DFT code", "known_error": "In our tests on over 100 crystals, our DFT code's and VASP's mean charges of an element differed by 0.01 e in the median, and by about 0.3 e at most, in perchlorates, where our DFT code's match a calculation with all the electrons."}, "notes": ["Sites are numbered by element in the order of the structure's list, and are given only where an element's atoms differ by 0.05 e or more.", "A Bader charge is not an oxidation state: in a salt it's usually smaller, and in an alloy it also counts how the atoms share the space.", "Our own script averages the atoms' charges, and gives any maximum of the density on a bond between two like atoms of a non-metal or metalloid to those atoms.", "The remaining notes are on the crystal's structure and ground state.", "The gap in r²SCAN+rVV10 is typically 20 to 30% too narrow, by our tests."], "structure": {"cell": {"a": 8.516, "b": 14.814, "c": 9.289, "beta": 107.51}, "sites": [["N", "4a", 0, 0.1635, 0], ["N", "4a", 0.1736, 0.253, 0.7047], ["H", "4a", 0.0263, 0.1991, 0.3648], ["H", "4a", 0.0233, 0.2114, 0.0857], ["H", "4a", 0.0855, 0.1125, 0.0364], ["H", "4a", 0.1208, 0.3154, 0.6739], ["H", "4a", 0.113, 0.2064, 0.6242], ["H", "4a", 0.1459, 0.0238, 0.3104], ["H", "4a", 0.2198, 0.284, 0.9341], ["H", "4a", 0.2553, 0.1692, 0.8942], ["H", "4a", 0.2933, 0.2563, 0.7011], ["H", "4a", 0.3853, 0.3631, 0.4906], ["H", "4a", 0.4193, 0.2383, 0.332], ["H", "4a", 0.4492, 0.348, 0.2668], ["Ga", "4a", 0.1699, 0.4907, 0.5605], ["C", "4a", 0.1732, 0.2271, 0.8589], ["C", "4a", 0.4997, 0.2976, 0.3538], ["P", "4a", 0.0737, 0.3663, 0.275], ["P", "4a", 0.4128, 0.0347, 0.2385], ["P", "4a", 0.436, 0.4389, 0.8865], ["O", "4a", 0.0175, 0.2696, 0.2386], ["O", "4a", 0.032, 0.4414, 0.8922], ["O", "4a", 0.0788, -0.002, 0.3767], ["O", "4a", 0.1605, 0.3768, 0.4442], ["O", "4a", 0.1805, 0.4017, 0.1828], ["O", "4a", 0.2395, 0.0659, 0.2155], ["O", "4a", 0.3161, 0.4221, 0.7312], ["O", "4a", 0.3691, 0.4759, 1.0071], ["O", "4a", 0.4067, 0.0757, 0.7333], ["O", "4a", 0.4809, 0.0643, 0.1114], ["O", "4a", 0.5145, 0.3436, 0.9457]], "relaxed_in": "r²SCAN+rVV10", "starting_structure": "a measured one from the Crystallography Open Database"}, "values": {"mean_charges_e": {"N": -1.16, "H": 0.4, "Ga": 2.13, "C": 0.31, "P": 3.88, "O": -1.53}, "charges_of_unlike_sites_e": {"H1": 0.67, "H2": 0.52, "H3": 0.52, "H4": 0.5, "H5": 0.51, "H6": 0.67, "H7": 0.09, "H8": 0.09, "H9": 0.5, "H10": 0.51, "H11": 0.06, "H12": 0.1, "O1": -1.53, "O2": -1.53, "O3": -1.48, "O4": -1.52, "O5": -1.53, "O6": -1.53, "O7": -1.53, "O8": -1.53, "O9": -1.61, "O10": -1.53, "O11": -1.47}, "mean_basin_volumes_Å3": {"N": 12.3, "H": 3.4, "Ga": 6.7, "C": 7.9, "P": 2.8, "O": 16.0}}, "ground_state": {"method": "r²SCAN+rVV10", "program": "our DFT code", "energy_above_hull_meV_per_atom": 28, "magnetic_order": "none"}, "notes_on_the_results": {"notes": ["The basins leave out 2% of the cell, where the density is under 0.001 electrons per bohr³."]}, "run_times": {"this_property": ["Our DFT code, r²SCAN+rVV10 single point with Bader charges (62 atoms, 80 k-points): 48 s on 16 vCPUs (AMD EPYC)."]}}